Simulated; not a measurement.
{"formula": "Au2SnS3", "space_group": "Cmc2_1", "property": "spontaneous polarisation and its reversal", "method": {"name": "r²SCAN+rVV10, by the Berry phase along a path from a relaxed non-polar structure, at 0 K", "program": "The DFT code, with our own scripts for that structure, the path, the branch and the barrier", "known_error": "In our tests on 22 ferroelectric phases, the polarisation at 0 K was typically 28% from the one measured at finite temperature and usually too high, by half or more in all five with barriers under 5 meV per atom. At worst it was 6.6 times the measured one in SrBi₂Ta₂O₉ and 3.5 times in Sn₂P₂S₆, or 1.9 and 2.3 times other published values, which we took up only after seeing those misses. No measurement tests the barrier or the field."}, "notes": ["The polarisation is the change from the reference, a non-polar structure halfway to the reversed crystal, on the one branch that the Berry phase follows over 6 points of a path from there to the crystal, which are interpolated and not relaxed. It is the charge that this route carries, and one that moves other atoms, or turns whole molecules, can give another size or the opposite sign.", "The reference was relaxed with its symmetry held, and is given with its own axes, origin and order of sites.", "The shifts of the crystal's sites run from the reference to the crystal, and are measured from the mean of the S atoms.", "The reference is the top of the path. Another route could be easier.", "The ideal field comes from the path's steepest slope of the energy against the polarisation, with the whole crystal turning over at once. Real crystals switch at far lower fields, by moving the walls between domains, if they don't break down first.", "The search went on to far references, which take a large shear, or a shift of over 1.2 Å for some atom or 0.56 Å as a root mean square.", "References were sought only in the crystal's primitive cell. An antipolar order that needs a larger cell wasn't tried, and could lie far lower, even below the crystal.", "Where a cation has a lone pair, as Pb, Bi and Sn can, r²SCAN can greatly overstate the polar distortion, as it did in PbTiO₃ and Sn₂P₂S₆.", "The values leave out spin–orbit coupling.", "The remaining notes are on the crystal's structure and ground state.", "The gap in r²SCAN+rVV10 is typically 20 to 30% too narrow, by our tests."], "caution": "The crystal's structure or ground state is in some doubt; see the notes after the results.", "structure": {"cell": {"a": 11.494, "b": 8.135, "c": 6.391}, "sites": [["Au", "8b", 0.1495, 0.0057, 0], ["Sn", "4a", 0, 0.3532, 0.3381], ["S", "4a", 0, 0.3658, 0.7202], ["S", "8b", 0.1757, 0.2013, 0.2564]], "relaxed_in": "r²SCAN+rVV10", "starting_structure": "a calculated one from the Alexandria database"}, "values": {"spontaneous_polarisation_μC_per_cm2": 29.2, "switching_barrier_upper_bound_meV_per_atom": 52.2, "polar_well_depth_upper_bound_meV_per_atom": 52.2, "ideal_switching_field_upper_bound_MV_per_cm": 20.5, "its_components_along_the_axes_μC_per_cm2": {"c": 29.2}, "quanta_between_branches_μC_per_cm2": {"c": 34.3}, "shifts_along_the_polarisation_Å": {"Au": 0.04, "Sn": 0.6, "S1": -0.15, "S2": 0.08}, "reference_band_gap_eV": 0.16, "reference_energy_above_the_crystal_meV_per_atom": 52.2, "reference_structure": {"space_group": "Cmcm", "cell": {"a": 12.108, "b": 8.773, "c": 5.653}, "sites": [["Au", "8e", 0.1431, 0, 0], ["Sn", "4c", 0, 0.3506, 0.25], ["S", "4c", 0, 0.6218, 0.25], ["S", "8g", 0.1697, 0.2066, 0.25]]}}, "ground_state": {"method": "r²SCAN+rVV10", "program": "dft", "energy_above_hull_meV_per_atom": 94, "magnetic_order": "none"}, "notes_on_the_results": {"notes": ["The path has a gap at every point that was calculated.", "A far one, in space group Cmcm, lies 453 meV per atom above the crystal. It gives no polarisation, since it has no gap, or one under 0.15 eV, in r²SCAN+rVV10 (whose gaps are usually too narrow).", "The remaining notes are on the crystal's structure and ground state.", "The crystal's relaxation moved far from the starting structure.", "Learned potentials relaxed some other structures of this formula and put them higher, and DFT didn't calculate them, so one may still be lower."]}, "run_times": {"this_property": ["r²SCAN+rVV10 relaxation, 2 runs (12 atoms, 36 k-points): 37 s (10 steps) and 51 s (16 steps) on 4 vCPUs (AMD EPYC).", "r²SCAN+rVV10 relaxation, 6 runs (12 atoms): from 12 s (120 k-points, 3 steps) to 29 s (180 k-points, 9 steps) on 16 vCPUs (AMD EPYC), summing to 2.1 min.", "r²SCAN+rVV10 single point with band energies, 2 runs (12 atoms, 90 k-points): 9 s (bands at 29 k-points) and 15 s (bands at 92 k-points) on 16 vCPUs (AMD EPYC).", "r²SCAN+rVV10 single point with band energies (12 atoms, 90 k-points, bands at 18 k-points): 21 s on 4 vCPUs (AMD EPYC).", "r²SCAN+rVV10 single point with Berry-phase polarisation, 6 runs (12 atoms, 150 k-points): 23 to 32 s each on 4 vCPUs (AMD EPYC), summing to 2.6 min.", "The learned potential PET-OMat, screening of polarisation-switching paths (12 atoms, 2 paths): 9 s on 4 vCPUs (Intel Xeon).", "r²SCAN+rVV10 single point (12 atoms, 384 k-points): 16 s on 16 vCPUs (AMD EPYC).", "Together these used 62 vCPU-minutes."]}}